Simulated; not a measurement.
{"material": "amorphous SiO₂/largely crystalline HfO₂ with an oxide layer of 75% Pb and 25% Sr", "family": "dipole layers between amorphous silica and largely crystalline hafnia", "design": {"dopant": "Pb", "codopant": "Sr", "share": 25}, "added_cations_1e14_per_cm2": {"Pb": 5.44, "Sr": 1.81}, "method": "Learned potentials made this structure. NEP89 quenched the two films, and PET-MAD relaxed them, and then, with every mass set to 25 u, melted the middle of the stack at 5000 K, held it at 3200 K for 4.5 ps, cooled it to 1400 K in 9 ps and then to 100 K, and relaxed it. r²SCAN at 500 eV (PAW, Γ point, dipole correction) then relaxed it for up to 12 steps, towards 0.12 eV/Å. Atoms tagged 0 stayed where the potentials put them, and those tagged 2 moved as one body. The undoped stacks' and crystalline oxides' values were calculated beforehand in the DFT code, with the same PAW files. A threshold shift is the vacuum step of a blank, which is the same stack with a layer of HfO₂, less this stack's.", "check_against_measurements": "This method missed its check: for six elements, differences between mean shifts were 0.32 V off, where 0.25 was allowed and predicting no change gives 0.44. That supports a large change's direction, and not its size. The other quantities are unchecked. No measured shift was compared for Pb. Measured with Sr alone, in other stacks: the most negative of five caps of unknown dose (Kirsch et al., Applied Physics Letters, 2008), whose shifts were 0.25 to 0.6 V in size (Sivasubramani et al., VLSI Symposium 2007).", "limits": "There is no silicon channel, gate metal or fixed charge, and the layer was put at the interface by hand. The potentials have no explicit long-range electrostatics. PET-MAD's energies favour large dipoles more than r²SCAN's do, so it probably exaggerates differences between layers. The slab's free faces can set its gap. The melt's height is fixed by an assumed volume for each oxide, which the added thickness mostly repeats.", "note": "This is one small glass. Its step scatters from glass to glass by 0.6 to 1.2 V, depending on the layer, so only the mean of many is a prediction. A state's shares are as the DFT code divides it among the atoms, and another division would give other shares.", "zero_of_the_shifts": "The blank only adds HfO₂ to HfO₂, which should shift nothing, yet its vacuum step lies 0.26 ± 0.05 V from that of the stack with no layer, for an unknown cause. So the zero of these shifts is unsure by about that much, and those from the blank were mostly more negative than the measured ones.", "threshold_shift_of_all_cells_V": {"mean": -1.01, "standard_error": 0.082, "cells": 128, "mean_from_the_stack_with_no_layer": -0.745}, "r2SCAN": {"vacuum_step_hafnia_less_silica_eV": -0.964, "slab_gap_eV": 3.805, "highest_filled_state_shares": {"O": 0.73, "Si": 0.01, "Hf": 0.03, "Pb": 0.23, "Sr": 0.0}, "lowest_empty_state_shares": {"O": 0.4, "Si": 0.01, "Hf": 0.04, "Pb": 0.52, "Sr": 0.03}, "threshold_shift_V": 0.19, "largest_force_left_eV_per_angstrom": 1.074, "dopants": {"Pb": {"effective_coordination_number": 3.5, "oxygen_bond_angstrom": 2.321, "share_of_its_oxygens_on_Si": 0.43, "share_of_its_oxygens_on_Hf": 0.67}, "Sr": {"effective_coordination_number": 4.9, "oxygen_bond_angstrom": 2.516, "share_of_its_oxygens_on_Si": 0.6, "share_of_its_oxygens_on_Hf": 0.4}}, "Si_O_Si_bridges": 45, "oxygens_on_one_Si": 8, "O_O_bonds": 0}, "structure_from_the_learned_potentials": {"cell_angstrom": [10.5, 10.5, 30.0], "elements": "O O O O O O Si O O O O Si O Si O O O O O O Si Si O O O Si O O Si Si O O Si O O O Si Si O O O Si O Si O Si O O O O O Si Si Si O O Si Si O Si O Si O Si O O O Si O O O Si O O O Hf O O O Hf Hf Hf O O O Hf Hf O O O O O O O O O O O Hf O O Hf O Hf O Hf O O Hf Hf O O Hf O O Hf Hf Hf O O O O O Hf Hf Hf O O O O O O Hf O O O Hf Hf O O Hf Hf O O O Pb Pb O Sr O Pb Sr O O Pb Pb O Pb O O", "tags": "1000110101101101010001000110101111010011010010111001100011011011001000101211222212112122121222211111122121122121211221122221211112122112111222121111111111111111", "positions_angstrom": [[10.131, 4.617, 12.971], [0.661, 9.747, 8.38], [6.392, 0.08, 6.115], [7.056, 6.276, 8.004], [0.824, 2.53, 12.004], [6.521, 4.481, 9.872], [3.548, 4.322, 8.626], [10.2, 9.629, 11.851], [1.014, 5.761, 5.757], [1.932, 8.949, 10.648], [5.769, 7.817, 13.104], [2.032, 4.522, 6.056], [3.782, 6.847, 11.899], [6.603, 9.385, 10.173], [0.21, 8.219, 6.262], [8.56, 2.152, 9.661], [8.786, 9.761, 7.104], [3.47, 5.389, 9.812], [6.623, 9.384, 8.529], [3.448, 2.837, 9.274], [7.683, 5.137, 8.935], [4.545, 8.278, 12.125], [4.848, 4.446, 7.657], [6.923, 8.059, 6.179], [3.56, 4.6, 5.404], [10.262, 6.047, 9.738], [5.776, 5.769, 14.869], [0.083, 6.417, 8.168], [1.601, 10.127, 9.613], [8.781, 2.547, 8.129], [5.124, 8.918, 10.742], [2.28, 4.605, 12.15], [0.739, 8.366, 11.627], [3.683, 9.411, 12.875], [0.452, 0.403, 6.001], [9.565, 1.507, 14.695], [10.4, 6.648, 6.558], [6.131, 1.59, 6.682], [0.485, 4.705, 10.338], [9.804, 8.649, 15.509], [1.228, 3.154, 5.607], [0.679, 4.141, 11.883], [7.602, 1.926, 7.241], [0.953, 1.858, 6.568], [0.055, 7.3, 10.651], [5.069, 4.354, 6.05], [8.692, 5.788, 9.97], [6.784, 0.479, 10.699], [4.712, 4.22, 11.754], [2.431, 1.623, 7.177], [10.278, 2.245, 7.622], [0.248, 0.86, 11.88], [7.867, 1.64, 11.014], [3.51, 1.493, 8.369], [5.62, 2.829, 5.73], [5.017, 1.381, 7.835], [6.566, 6.475, 13.669], [6.331, 4.275, 11.464], [8.871, 6.285, 6.072], [3.524, 5.35, 11.429], [0.846, 0.842, 10.339], [7.275, 6.494, 6.413], [7.022, 2.83, 11.803], [2.688, 10.296, 13.874], [2.263, 4.556, 7.668], [8.531, 4.134, 7.997], [7.72, 8.533, 10.902], [10.399, 9.663, 6.934], [6.222, 5.468, 5.658], [3.064, 0.186, 9.178], [1.202, 7.7, 12.966], [7.186, 9.444, 6.994], [8.112, 10.357, 17.118], [4.059, 10.278, 24.584], [5.755, 6.601, 18.9], [7.784, 0.316, 19.036], [9.295, 2.632, 22.582], [7.555, 7.838, 24.538], [7.561, 10.281, 24.587], [5.806, 3.88, 24.166], [5.809, 2.671, 20.34], [7.558, 1.221, 23.061], [5.872, 4.061, 18.663], [5.991, 1.23, 18.902], [4.056, 2.586, 24.534], [0.614, 0.644, 19.062], [4.061, 6.466, 23.061], [9.308, 0.102, 22.773], [9.266, 1.767, 18.868], [4.056, 5.029, 24.592], [9.505, 4.546, 19.469], [2.301, 2.626, 22.581], [0.561, 5.025, 24.596], [9.303, 7.88, 22.581], [5.81, 0.103, 22.769], [0.574, 1.864, 20.847], [4.225, 3.953, 20.578], [7.402, 3.94, 20.647], [2.529, 2.813, 20.499], [7.586, 6.678, 20.929], [0.708, 0.577, 17.108], [5.811, 9.131, 24.159], [5.804, 2.629, 22.578], [9.179, 7.995, 20.363], [7.556, 5.03, 24.596], [9.156, 2.901, 20.514], [9.102, 1.286, 11.994], [0.551, 2.583, 24.537], [9.305, 3.88, 24.171], [3.962, 5.355, 19.09], [5.81, 5.35, 22.777], [4.082, 1.454, 20.918], [7.558, 6.469, 23.066], [4.035, 6.626, 20.966], [2.659, 6.948, 18.745], [2.312, 9.128, 24.159], [0.562, 6.463, 23.064], [9.718, 0.077, 15.983], [4.263, 9.087, 20.268], [2.317, 7.875, 22.574], [7.551, 2.587, 24.539], [4.065, 7.836, 24.532], [9.309, 5.353, 22.784], [2.424, 7.971, 20.4], [4.058, 1.217, 23.059], [7.569, 5.35, 19.101], [0.515, 7.122, 20.775], [3.794, 4.752, 17.173], [7.625, 1.424, 20.925], [0.566, 7.834, 24.531], [8.921, 7.034, 18.661], [2.31, 5.348, 22.774], [9.309, 9.132, 24.164], [7.223, 9.092, 19.936], [1.819, 9.675, 19.607], [0.559, 10.275, 24.59], [5.715, 4.54, 16.525], [5.771, 7.826, 20.479], [3.459, 1.168, 14.219], [2.306, 0.1, 22.77], [0.557, 1.215, 23.064], [2.307, 3.879, 24.167], [2.375, 1.804, 18.777], [5.811, 7.878, 22.574], [5.472, 2.845, 15.827], [3.99, 10.49, 18.634], [7.863, 7.638, 16.457], [6.86, 5.426, 12.428], [3.208, 2.316, 16.305], [2.152, 9.496, 15.134], [8.682, 3.445, 14.216], [3.281, 2.063, 11.99], [9.641, 9.813, 19.685], [2.03, 4.495, 19.547], [8.169, 9.172, 12.969], [0.591, 5.64, 18.276], [7.99, 7.069, 14.121], [1.23, 7.502, 15.096], [7.635, 5.203, 17.073], [1.5, 0.375, 12.872]]}, "structure_after_r2SCAN": {"cell_angstrom": [10.5, 10.5, 30.0], "elements": "O O O O O O Si O O O O Si O Si O O O O O O Si Si O O O Si O O Si Si O O Si O O O Si Si O O O Si O Si O Si O O O O O Si Si Si O O Si Si O Si O Si O Si O O O Si O O O Si O O O Hf O O O Hf Hf Hf O O O Hf Hf O O O O O O O O O O O Hf O O Hf O Hf O Hf O O Hf Hf O O Hf O O Hf Hf Hf O O O O O Hf Hf Hf O O O O O O Hf O O O Hf Hf O O Hf Hf O O O Pb Pb O Sr O Pb Sr O O Pb Pb O Pb O O", "tags": "1000110101101101010001000110101111010011010010111001100011011011001000101211222212112122121222211111122121122121211221122221211112122112111222121111111111111111", "positions_angstrom": [[10.3, 4.468, 13.015], [0.661, 9.747, 8.38], [6.392, 0.08, 6.115], [7.056, 6.276, 8.004], [1.1, 2.518, 11.958], [6.557, 4.446, 9.879], [3.548, 4.322, 8.626], [10.512, 9.556, 12.212], [1.014, 5.761, 5.757], [2.003, 8.852, 10.575], [6.21, 7.699, 13.029], [2.032, 4.522, 6.056], [4.072, 6.828, 11.927], [6.78, 9.433, 10.155], [0.21, 8.219, 6.262], [8.628, 2.165, 9.664], [8.786, 9.761, 7.104], [3.575, 5.365, 9.839], [6.623, 9.384, 8.529], [3.448, 2.837, 9.274], [7.683, 5.137, 8.935], [4.93, 8.179, 12.155], [4.848, 4.446, 7.657], [6.923, 8.059, 6.179], [3.56, 4.6, 5.404], [10.287, 6.092, 9.764], [6.622, 5.853, 14.879], [0.083, 6.417, 8.168], [1.586, 10.106, 9.651], [8.781, 2.547, 8.129], [5.369, 8.846, 10.75], [2.458, 4.631, 12.167], [0.896, 8.28, 11.645], [4.166, 9.256, 13.046], [0.452, 0.403, 6.001], [10.603, 1.055, 14.021], [10.4, 6.648, 6.558], [6.131, 1.59, 6.682], [0.598, 4.796, 10.392], [10.673, 8.416, 15.666], [1.228, 3.154, 5.607], [0.865, 4.13, 11.889], [7.602, 1.926, 7.241], [0.953, 1.858, 6.568], [-0.016, 7.379, 10.665], [5.069, 4.354, 6.05], [8.724, 5.755, 9.961], [6.853, 0.53, 10.671], [4.916, 4.282, 11.84], [2.431, 1.623, 7.177], [10.278, 2.245, 7.622], [0.503, 0.816, 12.153], [7.987, 1.636, 11.025], [3.51, 1.493, 8.369], [5.62, 2.829, 5.73], [5.017, 1.381, 7.835], [7.208, 6.497, 13.55], [6.524, 4.266, 11.489], [8.871, 6.285, 6.072], [3.71, 5.364, 11.452], [0.726, 0.686, 10.452], [7.275, 6.494, 6.413], [7.145, 2.806, 11.83], [3.176, 10.376, 13.705], [2.263, 4.556, 7.668], [8.531, 4.134, 7.997], [8.007, 8.723, 10.852], [10.399, 9.663, 6.934], [6.222, 5.468, 5.658], [3.064, 0.186, 9.178], [1.492, 7.411, 12.806], [7.186, 9.444, 6.994], [9.372, 10.652, 16.833], [5.244, 10.576, 24.409], [6.923, 6.849, 18.763], [9.007, 0.587, 18.761], [10.481, 2.93, 22.408], [8.741, 8.136, 24.364], [8.746, 10.579, 24.412], [6.992, 4.178, 23.992], [7.005, 2.931, 20.186], [8.743, 1.519, 22.886], [7.055, 4.28, 18.545], [7.216, 1.509, 18.715], [5.242, 2.884, 24.359], [1.765, 0.934, 18.802], [5.247, 6.764, 22.886], [10.494, 0.4, 22.598], [10.44, 2.065, 18.673], [5.241, 5.327, 24.417], [10.664, 4.813, 19.291], [3.487, 2.924, 22.406], [1.747, 5.323, 24.421], [10.489, 8.178, 22.406], [6.996, 0.401, 22.594], [1.747, 2.113, 20.665], [5.399, 4.205, 20.438], [8.585, 4.217, 20.513], [3.678, 3.089, 20.325], [8.752, 6.965, 20.771], [1.758, 0.929, 16.828], [6.996, 9.429, 23.984], [6.99, 2.927, 22.403], [10.325, 8.285, 20.157], [8.742, 5.328, 24.421], [10.337, 3.161, 20.344], [9.226, 1.3, 12.018], [1.737, 2.881, 24.362], [10.491, 4.178, 23.996], [5.13, 5.628, 18.991], [6.995, 5.648, 22.602], [5.25, 1.713, 20.701], [8.744, 6.767, 22.891], [5.217, 6.924, 20.807], [3.887, 7.249, 18.587], [3.497, 9.426, 23.984], [1.748, 6.761, 22.889], [10.982, -0.054, 15.646], [5.448, 9.385, 20.117], [3.503, 8.173, 22.399], [8.736, 2.885, 24.364], [5.251, 8.134, 24.357], [10.495, 5.651, 22.609], [3.607, 8.295, 20.211], [5.243, 1.515, 22.884], [8.742, 5.604, 18.961], [1.685, 7.415, 20.523], [4.898, 4.879, 17.126], [8.822, 1.693, 20.74], [1.752, 8.132, 24.356], [9.99, 7.305, 18.492], [3.495, 5.646, 22.599], [10.494, 9.43, 23.989], [8.4, 9.372, 19.698], [2.989, 9.972, 19.37], [1.745, 10.573, 24.415], [6.782, 4.6, 16.464], [6.956, 8.118, 20.309], [3.959, 1.235, 14.059], [3.492, 0.398, 22.595], [1.743, 1.513, 22.889], [3.493, 4.177, 23.992], [3.483, 2.133, 18.564], [6.996, 8.176, 22.399], [6.497, 2.933, 15.651], [5.205, 10.843, 18.524], [8.671, 7.722, 16.307], [7.256, 5.361, 12.364], [4.159, 2.484, 16.122], [2.379, 9.657, 14.904], [9.164, 2.915, 14.081], [3.549, 2.125, 11.81], [10.82, 10.093, 19.46], [3.176, 4.823, 19.5], [8.352, 9.319, 12.954], [1.772, 5.999, 18.22], [8.609, 7.222, 13.806], [1.981, 7.361, 14.869], [8.694, 5.442, 16.903], [2.145, 0.327, 12.524]]}, "run_times": ["melt and quench of 2 cells with the learned potential PET-MAD, 64 runs (160 atoms): 2,044 to 4,398 s each on 4 vCPUs (AMD EPYC, Intel Xeon).", "r²SCAN relaxation, 128 runs (160 atoms): 132 to 1,260 s each on 16 vCPUs (AMD EPYC, Intel Xeon).", "HSE06 single point, 4 runs (160 atoms): 402 to 963 s each on 16 vCPUs (AMD EPYC, Intel Xeon)."]}